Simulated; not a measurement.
{"formula": "NaSrCd2F8", "space_group": "Pmmm", "property": "band gap", "method": {"name": "HSE06, without phonons or spin–orbit coupling", "program": "dft", "known_error": "In our tests HSE06 and r²SCAN disagreed on which magnets are half-metals, as on Co₂MnSi and Co₂FeSi, and we have no test of one spin's gap against measurement."}, "notes": ["HSE06 exaggerates a metal's splitting of the spins, and can make a half-metal of one that really has no such gap, or no moments.", "The calculation keeps the crystal's symmetry, so it could miss a gap that needs orbitals or charges to order, or atoms to pair.", "The remaining notes are on the crystal's structure and ground state.", "r²SCAN can give a metal moments that are too large, or that the real one lacks, and can choose the wrong order."], "caution": "The crystal's structure or ground state is in some doubt; see the notes after the results.", "structure": {"cell": {"a": 3.853, "b": 5.603, "c": 7.629}, "sites": [["Na", "1a", 0, 0, 0], ["Sr", "1c", 0, 0, 0.5], ["Cd", "2t", 0.5, 0.5, 0.24], ["F", "2o", 0.5, 0.2603, 0], ["F", "2p", 0.5, 0.2692, 0.5], ["F", "4u", 0, 0.2656, 0.2428]], "relaxed_in": "r²SCAN", "starting_structure": "a calculated one from the Alexandria database"}, "values": {"band_gap_eV": 0.0, "gap_of_one_spin_eV": 6.79, "sizes_of_the_largest_moments_within_atomic_spheres_μB": {"F": 0.3}}, "ground_state": {"method": "r²SCAN", "program": "dft", "energy_above_hull_meV_per_atom": 60, "band_gap_eV": 0.0, "magnetic_order": "ferromagnetic", "kind_of_order_is_decided_in_this_method": false}, "notes_on_the_results": {"notes": ["It is a half-metal in HSE06: the majority spin has a gap of 6.79 eV, with the Fermi level about 0.8 eV above the gap's lower edge.", "In r²SCAN it is a half-metal too.", "The remaining notes are on the crystal's structure and ground state.", "The magnetic order is undecided, since the lowest states are too close to rank with confidence.", "The ground state's Fermi level lies about 0.3 eV below a gap of about 4.9 eV, with 1 hole between them for every 12 atoms. The crystal's carriers and moments are those of holes in its anions' p bands. A functional without exact exchange spreads such holes too far, and so can a hybrid on the same symmetric structure. A real crystal would probably trap them, on single anions or in bonds between two, and not be a magnetic metal."]}, "run_times": {"this_property": ["HSE06 single point with band energies (12 atoms, 108 k-points, bands at 13 k-points, spin-polarised): 2.2 min on 16 vCPUs (Intel Xeon)."]}}